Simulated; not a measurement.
{"material": "TaSi₂ on AlN(000-1)", "family": "contacts to nitride semiconductors", "design": {"semiconductor": "AlN", "face": "(000-1)", "contact": "TaSi2"}, "name": "TaSi₂ on AlN(000-1)", "semiconductor": "AlN", "semiconductor_face": "(000-1)", "contact": "TaSi2", "contact_structure": "CrSi₂ type", "contact_space_group": "P6_222", "spin": "none, so any magnetic order is left out", "terminating_element": null, "segregated_element": null, "method": "Periodic cells of alternating semiconductor and contact, each with two interfaces and its own orientation of the contact, which takes the strain. The learned potential PET-MAD chose each cell's endings and arrangement. Our DFT code then relaxed all but the semiconductor's middle in r²SCAN (PAW, 480 eV). A barrier joins r²SCAN's Fermi level to the bulk's HSE06 band edges through the electrostatic potential in that middle, with spin–orbit coupling in the valence edge. It is the named face's, and the interface energy is the mean of that face's and the opposite one's. The interface energy is against the bulk semiconductor and the strained contact, whose strain energy is the learned potential's, at the chemical potentials given, which are in the middle of any range that is left free, and against the pure element for any added atoms. That with no reservoir has each cell at the potentials that favour it least, of those that the two crystals allow. A relaxation has settled once its forces are under 0.12 eV/Å and the next step promises under 0.03 eV, or once they are under 0.35 eV/Å and two steps have gained under 0.03 eV.", "check_against_measurements": {"summary": "This method failed its comparison with measurements on such contacts. Against published electron barriers of 13 contacts on GaN and AlN, it was 1.16 eV off (root mean square), though studies of n-type and p-type layers differ by more than that among themselves. Within one study, the difference between two contacts was 1.00 eV off, which is worse than the 0.42 eV of predicting none. AlGaN₂, BN, most compounds and interface energies are unchecked. That comparison came before the search was made to favour stoichiometric faces, and a rerun of most of its cases was still worse than predicting none. The calculated gaps of GaN and AlN are 3.15 and 5.61 eV, against a measured 3.43 (Liu et al., MRS Proceedings) and 6.02 (Physical Review B 82, 075208, 2010). So these values are this method's, and aren't known to be a real contact's.", "properties": {}}, "notes": ["on this polar face the barrier is rough, as the potential's slope in the semiconductor's middle is followed in a straight line to the face", "every interface is clean and at 0 K; the search lets the outer 3 to 4 Å of each crystal mix, which for a reactive metal can take up most or all of the contact, as that may be only 11 Å thick", "the search is short and can miss the lowest arrangement, and the barriers have no image lowering or band bending", "the k-mesh is shifted to leave out the zone's centre, so states at a band's very edge aren't sampled; a negative barrier means that the Fermi level lies in the band, and its size is rough", "VASP supplied the band edges' small steps from the k-mesh to the true extrema, and the spin–orbit shift", "in choosing the cells, any more or less N than a stoichiometric face has was priced at whichever end of the semiconductor's range of chemical potentials favours it least", "the search could add or remove outer atoms, so the element that meets the contact needn't be the one that usually ends this face"], "electron_barrier_eV": 1.64, "hole_barrier_eV": 3.97, "hse06_band_gap_eV": 5.61, "interface_energy_J_per_m2": 2.82, "interface_energy_with_no_reservoir_J_per_m2": 2.95, "values_are": "means over the cells", "cells_without_a_result": 0, "barrier_standard_error_eV": 0.16, "barrier_standard_error_is": "from the 0.27 eV by which such a contact's cells usually scatter", "chemical_potentials_against_the_elements_eV": {"Al": -1.63, "N": -1.63, "Ta": -0.69, "Si": -0.35}, "cells": [{"contact_face": "(0001)", "contact_strains_percent": [-0.7, -0.7], "area_angstrom2": 58.5, "formula": "Al63N63Si54Ta25", "electron_barrier_eV": 1.47, "hole_barrier_eV": 4.13, "interface_energy_J_per_m2": 2.76, "rough_electron_barrier_at_the_opposite_face_eV": 2.89, "k_mesh": [4, 4, 1], "largest_force_eV_per_angstrom": 0.057, "relaxation_settled": true, "thickest_mixed_layer_angstrom": 0.0, "contact_atoms": 79, "contact_atoms_over_3.6_angstrom_from_the_semiconductors": 63, "structure_from_the_learned_potential": {"lattice_angstrom": [[-7.765, -2.69, 0.0], [-1.553, -8.069, 0.0], [3.964, 2.395, 42.423]], "species": ["Ta", "Si", "Si", "Si", "Si", "Ta", "Si", "Si", "Ta", "Ta", "Ta", "Ta", "Si", "Si", "Si", "Si", "Si", "Si", "Al", "Al", "Al", "Al", "Al", "Al", "Al", "N", "N", "N", "N", "N", "N", "N", "Al", "Al", "Al", "Al", "Al", "Al", "Al", "N", "N", "N", "N", "N", "N", "N", "Al", "Al", "Al", "Al", "Al", "Al", "Al", "N", "N", "N", "N", "N", "N", "N", "Al", "Al", "Al", "Al", "Al", "Al", "Al", "N", "N", "N", "N", "N", "N", "N", "Al", "Al", "Al", "Al", "Al", "Al", "Al", "N", "N", "N", "N", "N", "N", "N", "Al", "Al", "Al", "Al", "Al", "Al", "Al", "N", "N", "N", "N", "N", "N", "N", "Al", "Al", "Al", "Al", "Al", "Al", "Al", "N", "N", "N", "N", "N", "N", "N", "Al", "Al", "Al", "Al", "Al", "Al", "Al", "N", "N", "N", "N", "N", "N", "N", "Al", "Al", "Al", "Al", "Al", "Al", "Al", "N", "N", "N", "N", "N", "N", "N", "Si", "Si", "Si", "Si", "Si", "Si", "Ta", "Ta", "Ta", "Si", "Ta", "Si", "Si", "Si", "Si", "Si", "Ta", "Ta", "Ta", "Si", "Si", "Si", "Si", "Si", "Si", "Si", "Si", "Si", "Ta", "Ta", "Ta", "Si", "Si", "Si", "Si", "Si", "Si", "Ta", "Ta", "Ta", "Si", "Si", "Si", "Ta", "Ta", "Ta", "Si", "Si", "Si", "Si", "Si", "Si", "Si", "Si", "Si", "Ta", "Ta", "Ta", "Si", "Si", "Si"], "cartesian_positions_angstrom": [[-0.1, -0.166, -15.05], [-2.763, -1.064, -15.024], [-0.54, -2.852, -15.015], [-5.853, -4.673, -14.995], [-5.229, -1.917, -14.993], [-3.205, -3.743, -15.003], [-3.656, -6.414, -14.993], [-1.214, -5.565, -14.983], [-6.322, -7.331, -14.953], [-1.647, -1.94, -12.951], [-4.747, -5.523, -12.872], [-7.89, -9.183, -12.834], [-4.271, -2.811, -12.829], [-6.83, -3.783, -12.814], [-2.675, -7.354, -12.795], [-5.211, -8.238, -12.765], [-2.182, -4.62, -12.714], [-7.387, -6.468, -12.635], [-0.021, -0.035, -10.355], [-3.104, -5.382, -10.274], [-6.225, -5.422, -10.268], [-1.554, -2.703, -10.236], [-4.624, -2.702, -10.27], [-7.752, -7.985, -10.244], [-4.672, -8.064, -10.221], [-7.766, -9.846, -9.813], [-3.095, -7.178, -9.688], [-4.67, -4.496, -9.693], [-7.748, -4.49, -9.659], [-1.561, -4.484, -9.634], [-3.108, -1.793, -9.64], [-6.202, -7.176, -9.588], [-7.771, -9.857, -7.786], [-3.098, -7.174, -7.753], [-4.666, -4.491, -7.748], [-7.758, -4.481, -7.741], [-1.558, -4.483, -7.725], [-3.103, -1.793, -7.728], [-6.208, -7.173, -7.7], [-4.673, -2.689, -7.204], [-9.306, -10.752, -7.194], [-7.769, -8.083, -7.178], [-3.113, -5.383, -7.179], [-1.548, -2.688, -7.169], [-4.645, -8.07, -7.165], [-6.212, -5.375, -7.16], [-7.765, -8.076, -5.261], [-6.212, -5.376, -5.254], [-4.664, -2.69, -5.272], [-4.652, -8.07, -5.256], [-3.108, -5.381, -5.263], [-1.551, -2.689, -5.259], [0.005, 0.003, -5.271], [-1.553, -4.486, -4.69], [-7.766, -4.478, -4.687], [-7.764, -9.866, -4.687], [-6.212, -7.175, -4.691], [-4.658, -4.48, -4.688], [-3.11, -1.797, -4.692], [-3.101, -7.173, -4.687], [-1.553, -4.483, -2.781], [-7.765, -4.483, -2.781], [-7.765, -9.863, -2.781], [-6.212, -7.173, -2.781], [-4.659, -4.483, -2.781], [-3.106, -1.793, -2.781], [-3.106, -7.173, -2.781], [-7.765, -8.069, -2.193], [-6.212, -5.38, -2.193], [-4.659, -2.69, -2.193], [-4.659, -8.069, -2.193], [-3.106, -5.38, -2.193], [-1.553, -2.69, -2.193], [0.0, 0.0, -2.193], [-7.765, -8.069, -0.294], [-6.212, -5.38, -0.294], [-4.659, -2.69, -0.294], [-4.659, -8.069, -0.294], [-3.106, -5.38, -0.294], [-1.553, -2.69, -0.294], [0.0, 0.0, -0.294], [-1.553, -4.483, 0.294], [-7.765, -4.483, 0.294], [-7.765, -9.863, 0.294], [-6.212, -7.173, 0.294], [-4.659, -4.483, 0.294], [-3.106, -1.793, 0.294], [-3.106, -7.173, 0.294], [-1.553, -4.483, 2.193], [-7.765, -4.483, 2.193], [-7.765, -9.863, 2.193], [-6.212, -7.173, 2.193], [-4.659, -4.483, 2.193], [-3.106, -1.793, 2.193], [-3.106, -7.173, 2.193], [-7.765, -8.069, 2.781], [-6.212, -5.38, 2.781], [-4.659, -2.69, 2.781], [-4.659, -8.069, 2.781], [-3.106, -5.38, 2.781], [-1.553, -2.69, 2.781], [0.0, 0.0, 2.781], [-7.765, -8.072, 4.664], [-6.21, -5.38, 4.673], [-4.662, -2.691, 4.67], [-4.657, -8.068, 4.666], [-3.103, -5.379, 4.668], [-1.551, -2.689, 4.667], [0.0, 0.002, 4.66], [-1.548, -4.484, 5.287], [-7.766, -4.474, 5.286], [-7.774, -9.863, 5.293], [-6.215, -7.18, 5.286], [-4.655, -4.485, 5.287], [-3.107, -1.792, 5.275], [-3.1, -7.175, 5.287], [-3.111, -1.787, 7.147], [-7.767, -4.47, 7.162], [-4.655, -4.486, 7.167], [-6.218, -7.184, 7.164], [-1.546, -4.489, 7.164], [-3.091, -7.174, 7.165], [-7.781, -9.86, 7.173], [-6.224, -5.388, 7.75], [-1.557, -2.686, 7.766], [-4.67, -2.674, 7.765], [-4.642, -8.064, 7.782], [-3.09, -5.391, 7.792], [-7.77, -8.079, 7.834], [-1.555, -8.067, 7.869], [-6.192, -5.381, 9.605], [-1.555, -2.67, 9.618], [-4.674, -2.703, 9.625], [-4.639, -8.071, 9.644], [-3.113, -5.368, 9.665], [-7.774, -8.074, 9.719], [-7.766, -2.695, 9.772], [-4.667, -4.483, 10.151], [-3.123, -1.768, 10.228], [-6.187, -7.204, 10.239], [-7.756, -4.515, 10.289], [-1.566, -4.457, 10.298], [-3.107, -7.17, 10.401], [-7.768, -9.856, 10.412], [-3.292, -2.1, 12.008], [-6.012, -6.872, 12.014], [-7.603, -5.036, 12.056], [-1.725, -3.955, 12.062], [-3.537, -6.791, 12.157], [-5.781, -2.151, 12.166], [-4.684, -4.483, 12.317], [-5.467, -8.524, 14.064], [-2.406, -4.964, 14.284], [-2.785, -7.729, 14.186], [-6.963, -4.011, 14.289], [-8.133, -9.312, 14.191], [-1.805, -2.19, 14.3], [-7.563, -6.778, 14.304], [-5.033, -5.86, 14.418], [-4.337, -3.115, 14.421], [-5.476, -2.208, 16.47], [-0.805, -3.144, 16.523], [-3.899, -6.768, 16.467], [-1.352, -5.886, 16.49], [-2.907, -1.393, 16.436], [-6.018, -4.995, 16.5], [-6.466, -7.581, 16.439], [-0.257, -0.398, 16.491], [-3.353, -3.981, 16.501], [-2.154, -3.546, 18.684], [-5.25, -7.136, 18.66], [-6.805, -2.651, 18.668], [-7.794, -8.069, 18.663], [-1.581, -0.908, 18.661], [-4.688, -4.489, 18.649], [-4.125, -1.839, 18.661], [-7.222, -5.429, 18.686], [-2.571, -6.325, 18.668], [-8.109, -9.437, 20.851], [-1.896, -2.265, 20.855], [-5.001, -5.852, 20.848], [-2.355, -4.939, 20.853], [-5.46, -8.524, 20.852], [-7.015, -4.039, 20.855], [-7.472, -6.712, 20.858], [-2.813, -7.608, 20.853], [-4.366, -3.124, 20.849], [-5.463, -2.25, 23.034], [-0.804, -3.145, 23.04], [-3.909, -6.732, 23.038], [-1.332, -5.898, 23.044], [-2.883, -1.412, 23.048], [-5.991, -4.999, 23.042], [-6.484, -7.568, 23.044], [-0.278, -0.391, 23.046], [-3.378, -3.978, 23.043], [-2.14, -3.558, 25.242], [-5.244, -7.125, 25.224], [-6.8, -2.652, 25.225], [-7.791, -8.072, 25.229], [-1.58, -0.903, 25.244], [-4.685, -4.496, 25.227], [-4.131, -1.856, 25.223], [-7.23, -5.428, 25.234], [-2.57, -6.316, 25.242]]}, "structure_relaxed_in_r2scan": {"lattice_angstrom": [[-7.765, -2.69, 0.0], [-1.553, -8.069, 0.0], [3.995, 2.379, 42.466]], "species": ["Ta", "Si", "Si", "Si", "Si", "Ta", "Si", "Si", "Ta", "Ta", "Ta", "Ta", "Si", "Si", "Si", "Si", "Si", "Si", "Al", "Al", "Al", "Al", "Al", "Al", "Al", "N", "N", "N", "N", "N", "N", "N", "Al", "Al", "Al", "Al", "Al", "Al", "Al", "N", "N", "N", "N", "N", "N", "N", "Al", "Al", "Al", "Al", "Al", "Al", "Al", "N", "N", "N", "N", "N", "N", "N", "Al", "Al", "Al", "Al", "Al", "Al", "Al", "N", "N", "N", "N", "N", "N", "N", "Al", "Al", "Al", "Al", "Al", "Al", "Al", "N", "N", "N", "N", "N", "N", "N", "Al", "Al", "Al", "Al", "Al", "Al", "Al", "N", "N", "N", "N", "N", "N", "N", "Al", "Al", "Al", "Al", "Al", "Al", "Al", "N", "N", "N", "N", "N", "N", "N", "Al", "Al", "Al", "Al", "Al", "Al", "Al", "N", "N", "N", "N", "N", "N", "N", "Al", "Al", "Al", "Al", "Al", "Al", "Al", "N", "N", "N", "N", "N", "N", "N", "Si", "Si", "Si", "Si", "Si", "Si", "Ta", "Ta", "Ta", "Si", "Ta", "Si", "Si", "Si", "Si", "Si", "Ta", "Ta", "Ta", "Si", "Si", "Si", "Si", "Si", "Si", "Si", "Si", "Si", "Ta", "Ta", "Ta", "Si", "Si", "Si", "Si", "Si", "Si", "Ta", "Ta", "Ta", "Si", "Si", "Si", "Ta", "Ta", "Ta", "Si", "Si", "Si", "Si", "Si", "Si", "Si", "Si", "Si", "Ta", "Ta", "Ta", "Si", "Si", "Si"], "cartesian_positions_angstrom": [[-0.12, -0.143, -15.108], [-2.784, -1.047, -15.067], [-0.56, -2.82, -15.074], [-5.894, -4.648, -15.025], [-5.239, -1.9, -15.01], [-3.228, -3.731, -15.028], [-3.657, -6.393, -15.033], [-1.239, -5.535, -15.02], [-6.337, -7.296, -14.944], [-1.658, -1.937, -13.021], [-4.776, -5.501, -12.921], [-7.916, -9.142, -12.901], [-4.242, -2.812, -12.789], [-6.902, -3.735, -12.83], [-2.676, -7.363, -12.833], [-5.219, -8.204, -12.709], [-2.246, -4.61, -12.687], [-7.382, -6.397, -12.545], [-0.021, -0.035, -10.386], [-3.097, -5.37, -10.295], [-6.231, -5.445, -10.28], [-1.539, -2.707, -10.291], [-4.623, -2.706, -10.284], [-7.733, -7.992, -10.28], [-4.694, -8.05, -10.25], [-7.763, -9.859, -9.783], [-3.1, -7.175, -9.705], [-4.673, -4.499, -9.686], [-7.748, -4.484, -9.662], [-1.551, -4.485, -9.639], [-3.099, -1.787, -9.656], [-6.205, -7.18, -9.552], [-7.769, -9.86, -7.818], [-3.1, -7.174, -7.79], [-4.667, -4.494, -7.772], [-7.758, -4.482, -7.773], [-1.552, -4.483, -7.755], [-3.098, -1.791, -7.763], [-6.209, -7.176, -7.704], [-4.667, -2.689, -7.197], [-9.31, -10.752, -7.19], [-7.772, -8.087, -7.161], [-3.11, -5.383, -7.177], [-1.548, -2.688, -7.165], [-4.64, -8.072, -7.154], [-6.213, -5.374, -7.147], [-7.768, -8.079, -5.269], [-6.212, -5.374, -5.262], [-4.663, -2.689, -5.286], [-4.65, -8.071, -5.266], [-3.107, -5.382, -5.278], [-1.551, -2.69, -5.272], [0.004, 0.003, -5.285], [-1.553, -4.485, -4.677], [-7.767, -4.478, -4.674], [-7.764, -9.868, -4.674], [-6.212, -7.175, -4.678], [-4.656, -4.48, -4.677], [-3.108, -1.797, -4.678], [-3.1, -7.172, -4.675], [-1.553, -4.483, -2.781], [-7.765, -4.483, -2.781], [-7.765, -9.863, -2.781], [-6.212, -7.173, -2.781], [-4.659, -4.483, -2.781], [-3.106, -1.793, -2.781], [-3.106, -7.173, -2.781], [-7.765, -8.069, -2.193], [-6.212, -5.38, -2.193], [-4.659, -2.69, -2.193], [-4.659, -8.069, -2.193], [-3.106, -5.38, -2.193], [-1.553, -2.69, -2.193], [0.0, 0.0, -2.193], [-7.765, -8.069, -0.294], [-6.212, -5.38, -0.294], [-4.659, -2.69, -0.294], [-4.659, -8.069, -0.294], [-3.106, -5.38, -0.294], [-1.553, -2.69, -0.294], [0.0, 0.0, -0.294], [-1.553, -4.483, 0.294], [-7.765, -4.483, 0.294], [-7.765, -9.863, 0.294], [-6.212, -7.173, 0.294], [-4.659, -4.483, 0.294], [-3.106, -1.793, 0.294], [-3.106, -7.173, 0.294], [-1.553, -4.483, 2.193], [-7.765, -4.483, 2.193], [-7.765, -9.863, 2.193], [-6.212, -7.173, 2.193], [-4.659, -4.483, 2.193], [-3.106, -1.793, 2.193], [-3.106, -7.173, 2.193], [-7.765, -8.069, 2.781], [-6.212, -5.38, 2.781], [-4.659, -2.69, 2.781], [-4.659, -8.069, 2.781], [-3.106, -5.38, 2.781], [-1.553, -2.69, 2.781], [0.0, 0.0, 2.781], [-7.768, -8.072, 4.673], [-6.213, -5.381, 4.685], [-4.666, -2.692, 4.682], [-4.66, -8.07, 4.675], [-3.106, -5.38, 4.68], [-1.555, -2.69, 4.678], [-0.003, 0.0, 4.668], [-1.55, -4.484, 5.278], [-7.77, -4.475, 5.273], [-7.778, -9.862, 5.281], [-6.217, -7.183, 5.275], [-4.657, -4.485, 5.279], [-3.11, -1.792, 5.267], [-3.103, -7.178, 5.276], [-3.118, -1.788, 7.157], [-7.772, -4.474, 7.167], [-4.659, -4.488, 7.184], [-6.22, -7.188, 7.171], [-1.55, -4.49, 7.174], [-3.094, -7.178, 7.169], [-7.787, -9.86, 7.177], [-6.231, -5.393, 7.719], [-1.564, -2.686, 7.744], [-4.678, -2.672, 7.739], [-4.646, -8.064, 7.765], [-3.093, -5.397, 7.761], [-7.772, -8.079, 7.813], [-1.558, -8.073, 7.84], [-6.204, -5.389, 9.597], [-1.569, -2.676, 9.622], [-4.694, -2.699, 9.629], [-4.648, -8.075, 9.653], [-3.119, -5.382, 9.664], [-7.786, -8.071, 9.73], [-7.77, -2.708, 9.774], [-4.677, -4.484, 10.068], [-3.139, -1.781, 10.189], [-6.193, -7.193, 10.208], [-7.76, -4.53, 10.252], [-1.584, -4.457, 10.251], [-3.11, -7.183, 10.367], [-7.785, -9.854, 10.383], [-3.323, -2.122, 11.995], [-5.997, -6.834, 12.007], [-7.627, -5.072, 12.038], [-1.754, -3.939, 12.042], [-3.516, -6.775, 12.152], [-5.797, -2.152, 12.171], [-4.669, -4.476, 12.263], [-5.442, -8.521, 13.973], [-2.358, -4.964, 14.265], [-2.798, -7.724, 14.172], [-6.966, -3.986, 14.233], [-8.084, -9.294, 14.193], [-1.78, -2.205, 14.23], [-7.545, -6.758, 14.235], [-5.024, -5.846, 14.358], [-4.302, -3.101, 14.356], [-5.457, -2.216, 16.446], [-0.783, -3.137, 16.498], [-3.875, -6.743, 16.439], [-1.334, -5.889, 16.473], [-2.872, -1.383, 16.395], [-6.008, -4.984, 16.459], [-6.459, -7.577, 16.398], [-0.231, -0.384, 16.466], [-3.326, -3.972, 16.466], [-2.133, -3.527, 18.657], [-5.236, -7.123, 18.63], [-6.785, -2.645, 18.64], [-7.77, -8.067, 18.656], [-1.563, -0.895, 18.654], [-4.665, -4.482, 18.638], [-4.094, -1.84, 18.63], [-7.198, -5.432, 18.658], [-2.552, -6.321, 18.642], [-8.096, -9.44, 20.836], [-1.883, -2.265, 20.837], [-4.988, -5.855, 20.833], [-2.332, -4.928, 20.83], [-5.446, -8.517, 20.82], [-7.006, -4.033, 20.833], [-7.454, -6.696, 20.839], [-2.798, -7.592, 20.835], [-4.35, -3.108, 20.832], [-5.446, -2.24, 23.037], [-0.79, -3.137, 23.035], [-3.889, -6.721, 23.037], [-1.327, -5.891, 23.042], [-2.876, -1.402, 23.039], [-5.983, -4.993, 23.034], [-6.455, -7.561, 23.036], [-0.255, -0.382, 23.042], [-3.356, -3.971, 23.037], [-2.116, -3.552, 25.264], [-5.22, -7.107, 25.232], [-6.779, -2.647, 25.241], [-7.772, -8.069, 25.211], [-1.563, -0.893, 25.226], [-4.673, -4.49, 25.208], [-4.112, -1.859, 25.223], [-7.225, -5.429, 25.242], [-2.567, -6.307, 25.27]]}}, {"contact_face": "(0001)", "contact_strains_percent": [-0.7, -0.7], "area_angstrom2": 58.5, "formula": "Al63N63Si54Ta25", "electron_barrier_eV": 1.51, "hole_barrier_eV": 4.1, "interface_energy_J_per_m2": 2.77, "rough_electron_barrier_at_the_opposite_face_eV": 2.88, "k_mesh": [4, 4, 1], "largest_force_eV_per_angstrom": 0.087, "relaxation_settled": true, "thickest_mixed_layer_angstrom": 0.0, "contact_atoms": 79, "contact_atoms_over_3.6_angstrom_from_the_semiconductors": 63, "structure_from_the_learned_potential": {"lattice_angstrom": [[6.212, 5.38, 0.0], [-7.765, 2.69, 0.0], [3.75, 1.127, 42.413]], "species": ["Ta", "Si", "Si", "Si", "Si", "Ta", "Si", "Si", "Ta", "Ta", "Ta", "Ta", "Si", "Si", "Si", "Si", "Si", "Si", "Al", "Al", "Al", "Al", "Al", "Al", "Al", "N", "N", "N", "N", "N", "N", "N", "Al", "Al", "Al", "Al", "Al", "Al", "Al", "N", "N", "N", "N", "N", "N", "N", "Al", "Al", "Al", "Al", "Al", "Al", "Al", "N", "N", "N", "N", "N", "N", "N", "Al", "Al", "Al", "Al", "Al", "Al", "Al", "N", "N", "N", "N", "N", "N", "N", "Al", "Al", "Al", "Al", "Al", "Al", "Al", "N", "N", "N", "N", "N", "N", "N", "Al", "Al", "Al", "Al", "Al", "Al", "Al", "N", "N", "N", "N", "N", "N", "N", "Al", "Al", "Al", "Al", "Al", "Al", "Al", "N", "N", "N", "N", "N", "N", "N", "Al", "Al", "Al", "Al", "Al", "Al", "Al", "N", "N", "N", "N", "N", "N", "N", "Al", "Al", "Al", "Al", "Al", "Al", "Al", "N", "N", "N", "N", "N", "N", "N", "Si", "Si", "Si", "Si", "Si", "Si", "Ta", "Ta", "Ta", "Si", "Si", "Ta", "Si", "Si", "Si", "Si", "Ta", "Ta", "Ta", "Si", "Si", "Si", "Si", "Si", "Si", "Si", "Si", "Si", "Ta", "Ta", "Ta", "Si", "Si", "Si", "Ta", "Ta", "Ta", "Si", "Si", "Si", "Si", "Si", "Si", "Ta", "Ta", "Ta", "Si", "Si", "Si", "Si", "Si", "Si", "Si", "Si", "Si", "Ta", "Ta", "Ta", "Si", "Si", "Si"], "cartesian_positions_angstrom": [[3.255, 5.591, -15.049], [-3.55, 2.857, -15.025], [-0.818, 2.045, -15.013], [0.708, 6.52, -14.996], [-1.979, 7.335, -15.0], [-1.412, 4.692, -15.001], [-3.961, 5.651, -14.996], [1.128, 3.762, -14.978], [-6.084, 3.796, -14.949], [-2.201, 2.439, -12.949], [-0.64, 6.918, -12.88], [2.507, 3.393, -12.825], [-2.762, 5.117, -12.831], [1.975, 6.026, -12.801], [4.583, 5.168, -12.809], [-4.736, 3.319, -12.761], [-0.121, 4.268, -12.726], [0.391, 1.606, -12.638], [3.129, 5.418, -10.354], [0.001, 5.382, -10.273], [-7.736, 2.717, -10.27], [-3.073, 5.351, -10.27], [1.487, 2.638, -10.25], [-1.541, 2.695, -10.228], [-4.671, 2.7, -10.221], [3.093, 3.578, -9.826], [1.565, 6.271, -9.69], [-1.549, 6.29, -9.688], [-1.537, 0.885, -9.655], [-0.0, 3.596, -9.635], [-3.109, 3.586, -9.635], [-6.206, 3.581, -9.591], [3.098, 3.589, -7.787], [1.559, 6.27, -7.754], [-1.551, 0.89, -7.74], [-1.55, 6.286, -7.747], [-0.001, 3.591, -7.726], [-3.105, 3.583, -7.726], [-6.21, 3.583, -7.701], [-3.115, 5.392, -7.203], [3.105, 5.365, -7.195], [1.563, 2.7, -7.179], [-0.0, 5.387, -7.179], [-1.551, 2.685, -7.169], [-4.652, 2.678, -7.165], [-1.556, 8.067, -7.158], [-4.655, 2.684, -5.256], [-3.108, 5.385, -5.272], [-1.552, 2.688, -5.259], [0.001, 5.382, -5.264], [-0.003, -0.002, -5.254], [1.559, 2.695, -5.262], [3.106, 5.374, -5.271], [-6.211, 3.588, -4.69], [3.109, 3.587, -4.687], [-3.105, 3.591, -4.692], [-1.555, 6.273, -4.688], [-1.558, 0.894, -4.687], [0.002, 3.586, -4.69], [1.556, 6.271, -4.687], [-6.212, 3.586, -2.781], [3.106, 3.586, -2.781], [-3.106, 3.586, -2.781], [-1.553, 6.276, -2.781], [-1.553, 0.897, -2.781], [0.0, 3.586, -2.781], [1.553, 6.276, -2.781], [-4.659, 2.69, -2.193], [-3.106, 5.38, -2.193], [-1.553, 2.69, -2.193], [0.0, 5.38, -2.193], [0.0, 0.0, -2.193], [1.553, 2.69, -2.193], [3.106, 5.38, -2.193], [-4.659, 2.69, -0.294], [-3.106, 5.38, -0.294], [-1.553, 2.69, -0.294], [0.0, 5.38, -0.294], [0.0, 0.0, -0.294], [1.553, 2.69, -0.294], [3.106, 5.38, -0.294], [-6.212, 3.586, 0.294], [3.106, 3.586, 0.294], [-3.106, 3.586, 0.294], [-1.553, 6.276, 0.294], [-1.553, 0.897, 0.294], [0.0, 3.586, 0.294], [1.553, 6.276, 0.294], [-6.212, 3.586, 2.193], [3.106, 3.586, 2.193], [-3.106, 3.586, 2.193], [-1.553, 6.276, 2.193], [-1.553, 0.897, 2.193], [0.0, 3.586, 2.193], [1.553, 6.276, 2.193], [-4.659, 2.69, 2.781], [-3.106, 5.38, 2.781], [-1.553, 2.69, 2.781], [0.0, 5.38, 2.781], [0.0, 0.0, 2.781], [1.553, 2.69, 2.781], [3.106, 5.38, 2.781], [-4.659, 2.691, 4.668], [-3.106, 5.38, 4.665], [-1.548, 2.689, 4.669], [0.001, 5.378, 4.664], [0.0, -0.0, 4.672], [1.555, 2.691, 4.661], [3.105, 5.38, 4.669], [-6.211, 3.595, 5.285], [3.102, 3.583, 5.287], [-3.104, 3.588, 5.276], [-1.551, 6.268, 5.287], [-1.556, 0.896, 5.286], [0.008, 3.587, 5.292], [1.548, 6.275, 5.286], [-3.101, 3.595, 7.148], [-6.211, 3.598, 7.162], [-1.557, 0.894, 7.166], [1.544, 6.271, 7.164], [-1.55, 6.265, 7.165], [3.093, 3.584, 7.165], [0.013, 3.591, 7.173], [-1.543, 8.059, 7.751], [-4.653, 2.695, 7.764], [-1.544, 2.707, 7.768], [3.09, 5.368, 7.783], [-3.12, 5.385, 7.794], [0.001, 5.371, 7.837], [1.553, 2.693, 7.859], [6.19, 5.375, 9.608], [-4.652, 2.712, 9.615], [-1.539, 2.676, 9.63], [3.115, 5.39, 9.653], [-3.122, 5.377, 9.661], [0.01, 5.375, 9.724], [1.559, 2.685, 9.757], [-1.547, 0.894, 10.149], [-3.09, 3.61, 10.252], [-6.224, 3.555, 10.27], [-1.575, 6.245, 10.271], [1.571, 6.301, 10.276], [3.102, 3.592, 10.396], [0.009, 3.59, 10.404], [-6.364, 3.038, 12.036], [-2.899, 3.267, 12.039], [1.731, 6.796, 12.04], [-1.77, 6.595, 12.049], [-0.395, 3.209, 12.155], [3.491, 3.989, 12.155], [-1.538, 0.899, 12.318], [-2.328, 4.925, 14.089], [0.745, 1.36, 14.276], [2.813, 2.978, 14.167], [0.294, 4.188, 14.174], [2.361, 5.799, 14.28], [-4.455, 3.153, 14.274], [-0.198, 6.703, 14.276], [-1.805, 2.28, 14.425], [4.913, 4.887, 14.425], [-3.114, 2.692, 16.513], [-1.544, 7.16, 16.51], [1.556, 3.58, 16.428], [-0.513, 1.864, 16.497], [1.036, 6.333, 16.466], [-3.612, 5.429, 16.423], [3.624, 5.299, 16.497], [-1.046, 4.424, 16.424], [-5.693, 3.521, 16.465], [-4.207, 1.8, 18.668], [-2.662, 6.281, 18.662], [0.467, 2.721, 18.654], [-1.553, 0.89, 18.651], [-0.001, 5.375, 18.646], [-4.658, 4.474, 18.646], [-6.664, 2.672, 18.67], [2.638, 4.441, 18.656], [-1.998, 3.572, 18.664], [0.779, 1.343, 20.844], [2.334, 5.818, 20.844], [-2.326, 4.926, 20.849], [4.875, 4.885, 20.84], [0.211, 3.994, 20.846], [-4.441, 3.093, 20.841], [-1.761, 2.28, 20.841], [-0.207, 6.759, 20.842], [2.904, 3.17, 20.844], [-3.1, 2.682, 23.031], [-1.551, 7.165, 23.027], [1.559, 3.581, 23.025], [-0.528, 1.85, 23.033], [1.027, 6.331, 23.034], [-3.631, 5.437, 23.038], [3.643, 5.31, 23.034], [-1.019, 4.414, 23.041], [-5.676, 3.519, 23.031], [-4.194, 1.806, 25.219], [-2.64, 6.291, 25.239], [0.464, 2.717, 25.203], [-1.544, 0.887, 25.225], [0.001, 5.376, 25.227], [-4.655, 4.472, 25.222], [-6.666, 2.653, 25.203], [2.649, 4.452, 25.223], [-2.015, 3.562, 25.242]]}, "structure_relaxed_in_r2scan": {"lattice_angstrom": [[6.212, 5.38, 0.0], [-7.765, 2.69, 0.0], [3.741, 1.2, 42.465]], "species": ["Ta", "Si", "Si", "Si", "Si", "Ta", "Si", "Si", "Ta", "Ta", "Ta", "Ta", "Si", "Si", "Si", "Si", "Si", "Si", "Al", "Al", "Al", "Al", "Al", "Al", "Al", "N", "N", "N", "N", "N", "N", "N", "Al", "Al", "Al", "Al", "Al", "Al", "Al", "N", "N", "N", "N", "N", "N", "N", "Al", "Al", "Al", "Al", "Al", "Al", "Al", "N", "N", "N", "N", "N", "N", "N", "Al", "Al", "Al", "Al", "Al", "Al", "Al", "N", "N", "N", "N", "N", "N", "N", "Al", "Al", "Al", "Al", "Al", "Al", "Al", "N", "N", "N", "N", "N", "N", "N", "Al", "Al", "Al", "Al", "Al", "Al", "Al", "N", "N", "N", "N", "N", "N", "N", "Al", "Al", "Al", "Al", "Al", "Al", "Al", "N", "N", "N", "N", "N", "N", "N", "Al", "Al", "Al", "Al", "Al", "Al", "Al", "N", "N", "N", "N", "N", "N", "N", "Al", "Al", "Al", "Al", "Al", "Al", "Al", "N", "N", "N", "N", "N", "N", "N", "Si", "Si", "Si", "Si", "Si", "Si", "Ta", "Ta", "Ta", "Si", "Si", "Ta", "Si", "Si", "Si", "Si", "Ta", "Ta", "Ta", "Si", "Si", "Si", "Si", "Si", "Si", "Si", "Si", "Si", "Ta", "Ta", "Ta", "Si", "Si", "Si", "Ta", "Ta", "Ta", "Si", "Si", "Si", "Si", "Si", "Si", "Ta", "Ta", "Ta", "Si", "Si", "Si", "Si", "Si", "Si", "Si", "Si", "Si", "Ta", "Ta", "Ta", "Si", "Si", "Si"], "cartesian_positions_angstrom": [[3.26, 5.532, -15.106], [-3.56, 2.801, -15.079], [-0.807, 1.988, -15.077], [0.722, 6.445, -15.047], [-2.002, 7.269, -15.028], [-1.421, 4.625, -15.036], [-3.948, 5.568, -14.987], [1.111, 3.7, -14.994], [-6.089, 3.712, -14.946], [-2.185, 2.346, -13.045], [-0.631, 6.882, -12.956], [2.504, 3.344, -12.859], [-2.721, 4.979, -12.748], [1.986, 5.992, -12.847], [4.555, 5.131, -12.829], [-4.711, 3.217, -12.673], [-0.136, 4.214, -12.741], [0.348, 1.549, -12.564], [3.134, 5.434, -10.375], [-0.004, 5.388, -10.293], [-7.713, 2.722, -10.312], [-3.083, 5.358, -10.279], [1.494, 2.615, -10.274], [-1.552, 2.712, -10.292], [-4.688, 2.717, -10.234], [3.091, 3.596, -9.8], [1.563, 6.277, -9.697], [-1.555, 6.295, -9.675], [-1.532, 0.896, -9.676], [-0.001, 3.6, -9.656], [-3.114, 3.592, -9.629], [-6.21, 3.58, -9.554], [3.097, 3.598, -7.818], [1.557, 6.28, -7.784], [-1.547, 0.899, -7.78], [-1.552, 6.295, -7.768], [-0.003, 3.595, -7.764], [-3.108, 3.589, -7.75], [-6.212, 3.589, -7.706], [-3.117, 5.397, -7.191], [3.106, 5.378, -7.193], [1.561, 2.712, -7.168], [-0.001, 5.391, -7.177], [-1.55, 2.692, -7.166], [-4.652, 2.682, -7.15], [-1.562, 8.074, -7.146], [-4.655, 2.687, -5.263], [-3.111, 5.389, -5.282], [-1.552, 2.692, -5.272], [0.0, 5.385, -5.277], [-0.006, 0.002, -5.262], [1.558, 2.702, -5.272], [3.105, 5.38, -5.286], [-6.212, 3.592, -4.679], [3.108, 3.593, -4.675], [-3.104, 3.594, -4.679], [-1.554, 6.276, -4.677], [-1.559, 0.9, -4.674], [0.0, 3.591, -4.678], [1.555, 6.274, -4.675], [-6.212, 3.586, -2.781], [3.106, 3.586, -2.781], [-3.106, 3.586, -2.781], [-1.553, 6.276, -2.781], [-1.553, 0.897, -2.781], [0.0, 3.586, -2.781], [1.553, 6.276, -2.781], [-4.659, 2.69, -2.193], [-3.106, 5.38, -2.193], [-1.553, 2.69, -2.193], [0.0, 5.38, -2.193], [0.0, 0.0, -2.193], [1.553, 2.69, -2.193], [3.106, 5.38, -2.193], [-4.659, 2.69, -0.294], [-3.106, 5.38, -0.294], [-1.553, 2.69, -0.294], [0.0, 5.38, -0.294], [0.0, 0.0, -0.294], [1.553, 2.69, -0.294], [3.106, 5.38, -0.294], [-6.212, 3.586, 0.294], [3.106, 3.586, 0.294], [-3.106, 3.586, 0.294], [-1.553, 6.276, 0.294], [-1.553, 0.897, 0.294], [0.0, 3.586, 0.294], [1.553, 6.276, 0.294], [-6.212, 3.586, 2.193], [3.106, 3.586, 2.193], [-3.106, 3.586, 2.193], [-1.553, 6.276, 2.193], [-1.553, 0.897, 2.193], [0.0, 3.586, 2.193], [1.553, 6.276, 2.193], [-4.659, 2.69, 2.781], [-3.106, 5.38, 2.781], [-1.553, 2.69, 2.781], [0.0, 5.38, 2.781], [0.0, 0.0, 2.781], [1.553, 2.69, 2.781], [3.106, 5.38, 2.781], [-4.659, 2.69, 4.676], [-3.106, 5.379, 4.674], [-1.548, 2.687, 4.682], [0.002, 5.378, 4.672], [-0.001, -0.002, 4.685], [1.555, 2.69, 4.669], [3.105, 5.38, 4.682], [-6.21, 3.593, 5.272], [3.103, 3.582, 5.275], [-3.104, 3.588, 5.265], [-1.55, 6.266, 5.275], [-1.555, 0.895, 5.281], [0.011, 3.588, 5.279], [1.547, 6.276, 5.277], [-3.098, 3.594, 7.154], [-6.208, 3.591, 7.166], [-1.555, 0.891, 7.188], [1.546, 6.271, 7.174], [-1.547, 6.261, 7.171], [3.093, 3.582, 7.168], [0.018, 3.591, 7.175], [-1.536, 8.052, 7.726], [-4.648, 2.696, 7.748], [-1.54, 2.71, 7.736], [3.087, 5.364, 7.756], [-3.12, 5.384, 7.767], [0.003, 5.372, 7.814], [1.553, 2.684, 7.825], [6.2, 5.367, 9.612], [-4.641, 2.708, 9.627], [-1.524, 2.681, 9.623], [3.114, 5.387, 9.658], [-3.118, 5.373, 9.657], [0.013, 5.38, 9.734], [1.555, 2.666, 9.749], [-1.539, 0.899, 10.056], [-3.072, 3.603, 10.214], [-6.215, 3.54, 10.251], [-1.578, 6.248, 10.238], [1.573, 6.306, 10.254], [3.098, 3.58, 10.332], [0.022, 3.588, 10.361], [-6.396, 3.008, 12.034], [-2.854, 3.26, 12.027], [1.808, 6.814, 12.038], [-1.822, 6.621, 12.044], [-0.373, 3.224, 12.144], [3.455, 3.976, 12.115], [-1.567, 0.899, 12.262], [-2.332, 4.928, 14.032], [0.746, 1.365, 14.246], [2.84, 2.992, 14.133], [0.259, 4.197, 14.152], [2.35, 5.821, 14.286], [-4.457, 3.149, 14.224], [-0.218, 6.716, 14.222], [-1.791, 2.279, 14.364], [4.889, 4.896, 14.358], [-3.126, 2.688, 16.475], [-1.542, 7.17, 16.475], [1.551, 3.586, 16.374], [-0.521, 1.874, 16.454], [1.018, 6.35, 16.446], [-3.624, 5.416, 16.399], [3.63, 5.29, 16.46], [-1.046, 4.44, 16.4], [-5.69, 3.519, 16.435], [-4.22, 1.808, 18.644], [-2.663, 6.28, 18.633], [0.464, 2.719, 18.625], [-1.556, 0.896, 18.634], [-0.008, 5.373, 18.641], [-4.657, 4.483, 18.641], [-6.656, 2.671, 18.643], [2.638, 4.446, 18.623], [-2.003, 3.575, 18.635], [0.767, 1.341, 20.836], [2.333, 5.826, 20.834], [-2.331, 4.929, 20.843], [4.866, 4.884, 20.833], [0.207, 3.99, 20.839], [-4.456, 3.099, 20.84], [-1.766, 2.284, 20.835], [-0.208, 6.761, 20.837], [2.895, 3.177, 20.839], [-3.107, 2.692, 23.032], [-1.558, 7.165, 23.027], [1.552, 3.586, 23.029], [-0.533, 1.86, 23.028], [1.028, 6.337, 23.026], [-3.636, 5.445, 23.032], [3.635, 5.309, 23.027], [-1.025, 4.415, 23.033], [-5.692, 3.52, 23.026], [-4.198, 1.812, 25.23], [-2.63, 6.292, 25.264], [0.453, 2.717, 25.209], [-1.552, 0.888, 25.209], [-0.005, 5.39, 25.21], [-4.66, 4.472, 25.208], [-6.673, 2.647, 25.219], [2.641, 4.461, 25.225], [-2.029, 3.57, 25.257]]}}, {"contact_face": "(0001)", "contact_strains_percent": [-2.5, -2.5], "area_angstrom2": 75.2, "formula": "Al81N81Si54Ta27", "electron_barrier_eV": 1.95, "hole_barrier_eV": 3.66, "interface_energy_J_per_m2": 2.92, "rough_electron_barrier_at_the_opposite_face_eV": 2.76, "k_mesh": [4, 4, 1], "largest_force_eV_per_angstrom": 0.098, "relaxation_settled": true, "thickest_mixed_layer_angstrom": 0.0, "contact_atoms": 81, "contact_atoms_over_3.6_angstrom_from_the_semiconductors": 60, "structure_from_the_learned_potential": {"lattice_angstrom": [[9.318, 0.0, 0.0], [4.659, 8.069, 0.0], [-4.573, -1.644, 38.284]], "species": ["Si", "Si", "Si", "Ta", "Ta", "Ta", "Si", "Si", "Si", "Si", "Si", "Ta", "Ta", "Ta", "Ta", "Ta", "Si", "Si", "Si", "Si", "Si", "Si", "Si", "Si", "Al", "Al", "Al", "Al", "Al", "Al", "Al", "Al", "Al", "N", "N", "N", "N", "N", "N", "N", "N", "N", "Al", "Al", "Al", "Al", "Al", "Al", "Al", "Al", "Al", "N", "N", "N", "N", "N", "N", "N", "N", "N", "Al", "Al", "Al", "Al", "Al", "Al", "Al", "Al", "Al", "N", "N", "N", "N", "N", "N", "N", "N", "N", "Al", "Al", "Al", "Al", "Al", "Al", "Al", "Al", "Al", "N", "N", "N", "N", "N", "N", "N", "N", "N", "Al", "Al", "Al", "Al", "Al", "Al", "Al", "Al", "Al", "N", "N", "N", "N", "N", "N", "N", "N", "N", "Al", "Al", "Al", "Al", "Al", "Al", "Al", "Al", "Al", "N", "N", "N", "N", "N", "N", "N", "N", "N", "Al", "Al", "Al", "Al", "Al", "Al", "Al", "Al", "Al", "N", "N", "N", "N", "N", "N", "N", "N", "N", "Al", "Al", "Al", "Al", "Al", "Al", "Al", "Al", "Al", "N", "N", "N", "N", "N", "N", "N", "N", "N", "Al", "Al", "Al", "Al", "Al", "Al", "Al", "Al", "Al", "N", "N", "N", "N", "N", "N", "N", "N", "N", "Si", "Si", "Si", "Si", "Si", "Ta", "Si", "Ta", "Ta", "Si", "Si", "Si", "Ta", "Ta", "Ta", "Ta", "Si", "Si", "Si", "Si", "Si", "Ta", "Ta", "Ta", "Ta", "Si", "Si", "Si", "Si", "Si", "Si", "Si", "Si", "Si", "Si", "Si", "Si", "Ta", "Ta", "Ta", "Ta", "Si", "Si", "Si", "Si", "Si", "Si", "Si", "Si", "Ta", "Ta", "Ta", "Ta", "Si", "Si", "Si", "Si"], "cartesian_positions_angstrom": [[10.607, 6.193, -15.084], [8.241, 4.706, -15.069], [1.286, 0.676, -15.051], [10.593, 3.442, -15.045], [8.27, 7.464, -15.045], [12.923, 7.467, -15.041], [3.609, 2.162, -15.015], [5.929, 6.18, -15.017], [8.257, 2.144, -15.006], [3.606, 4.722, -15.008], [5.94, 0.688, -15.005], [5.933, 3.435, -14.969], [9.436, 5.451, -13.001], [2.419, 1.402, -12.892], [4.764, 5.466, -12.846], [7.11, 1.398, -12.842], [0.123, 0.084, -12.866], [7.095, 6.795, -12.79], [9.432, 2.748, -12.785], [4.731, 2.732, -12.752], [11.731, 6.773, -12.784], [2.427, 4.095, -12.745], [4.744, 0.068, -12.742], [7.142, 4.133, -12.675], [10.871, 2.725, -10.301], [7.799, 8.05, -10.3], [12.4, 5.368, -10.281], [10.85, 8.053, -10.282], [13.976, 8.068, -10.304], [7.744, 2.737, -10.258], [6.245, 5.335, -10.257], [9.313, 5.376, -10.229], [4.667, 2.692, -10.2], [1.565, 0.902, -9.745], [4.667, 6.26, -9.748], [7.756, 0.909, -9.745], [10.881, 6.281, -9.655], [3.101, 3.594, -9.646], [4.665, 0.887, -9.644], [9.312, 3.578, -9.647], [7.756, 6.274, -9.646], [6.208, 3.582, -9.59], [1.562, 0.902, -7.779], [4.662, 6.267, -7.767], [7.758, 0.903, -7.766], [10.875, 6.279, -7.734], [7.761, 6.279, -7.732], [9.318, 3.581, -7.732], [3.101, 3.588, -7.73], [4.658, 0.891, -7.729], [6.212, 3.586, -7.698], [0.0, -0.0, -7.228], [1.552, 2.681, -7.178], [9.319, 5.38, -7.176], [3.114, 5.384, -7.179], [3.099, 0.002, -7.177], [6.22, 0.003, -7.177], [4.652, 2.685, -7.164], [6.206, 5.387, -7.168], [7.769, 2.68, -7.167], [0.002, 0.0, -5.282], [10.87, 2.685, -5.264], [12.427, 5.382, -5.262], [7.761, 8.07, -5.264], [4.656, 2.687, -5.256], [6.21, 5.384, -5.257], [10.875, 8.07, -5.262], [7.769, 2.685, -5.256], [9.319, 5.379, -5.261], [7.77, 0.892, -4.69], [9.319, 3.586, -4.687], [10.872, 6.276, -4.689], [1.549, 0.893, -4.69], [3.103, 3.587, -4.687], [4.658, 6.281, -4.69], [4.659, 0.893, -4.687], [6.212, 3.586, -4.689], [7.765, 6.276, -4.687], [7.765, 0.897, -2.781], [9.318, 3.586, -2.781], [10.871, 6.276, -2.781], [1.553, 0.897, -2.781], [3.106, 3.586, -2.781], [4.659, 6.276, -2.781], [4.659, 0.897, -2.781], [6.212, 3.586, -2.781], [7.765, 6.276, -2.781], [0.0, 0.0, -2.193], [10.871, 2.69, -2.193], [12.424, 5.38, -2.193], [7.765, 8.069, -2.193], [4.659, 2.69, -2.193], [6.212, 5.38, -2.193], [10.871, 8.069, -2.193], [7.765, 2.69, -2.193], [9.318, 5.38, -2.193], [0.0, 0.0, -0.294], [10.871, 2.69, -0.294], [12.424, 5.38, -0.294], [7.765, 8.069, -0.294], [4.659, 2.69, -0.294], [6.212, 5.38, -0.294], [10.871, 8.069, -0.294], [7.765, 2.69, -0.294], [9.318, 5.38, -0.294], [7.765, 0.897, 0.294], [9.318, 3.586, 0.294], [10.871, 6.276, 0.294], [1.553, 0.897, 0.294], [3.106, 3.586, 0.294], [4.659, 6.276, 0.294], [4.659, 0.897, 0.294], [6.212, 3.586, 0.294], [7.765, 6.276, 0.294], [7.765, 0.897, 2.193], [9.318, 3.586, 2.193], [10.871, 6.276, 2.193], [1.553, 0.897, 2.193], [3.106, 3.586, 2.193], [4.659, 6.276, 2.193], [4.659, 0.897, 2.193], [6.212, 3.586, 2.193], [7.765, 6.276, 2.193], [0.0, 0.0, 2.781], [10.871, 2.69, 2.781], [12.424, 5.38, 2.781], [7.765, 8.069, 2.781], [4.659, 2.69, 2.781], [6.212, 5.38, 2.781], [10.871, 8.069, 2.781], [7.765, 2.69, 2.781], [9.318, 5.38, 2.781], [0.008, -0.003, 4.669], [10.873, 2.69, 4.672], [12.426, 5.378, 4.67], [7.765, 8.069, 4.666], [4.657, 2.691, 4.668], [6.212, 5.381, 4.664], [10.871, 8.068, 4.669], [7.764, 2.692, 4.672], [9.314, 5.382, 4.673], [7.77, 0.892, 5.267], [9.318, 3.588, 5.276], [10.872, 6.273, 5.276], [1.561, 0.893, 5.288], [3.109, 3.586, 5.288], [4.666, 6.27, 5.288], [4.653, 0.898, 5.286], [6.203, 3.594, 5.288], [7.754, 6.28, 5.301], [7.775, 0.887, 7.141], [9.31, 3.594, 7.157], [10.868, 6.274, 7.156], [4.654, 0.898, 7.165], [3.109, 3.588, 7.169], [1.573, 0.892, 7.17], [4.673, 6.265, 7.169], [6.196, 3.598, 7.168], [7.749, 6.283, 7.188], [7.742, 2.685, 7.724], [6.211, 0.006, 7.741], [1.554, 2.687, 7.765], [9.3, 5.396, 7.764], [4.683, 8.053, 7.77], [3.119, 5.384, 7.784], [4.658, 2.686, 7.818], [7.78, 8.069, 7.859], [6.209, 5.377, 7.888], [7.748, 2.684, 9.572], [10.89, 8.047, 9.594], [10.828, 2.693, 9.632], [9.297, 5.4, 9.637], [4.72, 8.053, 9.635], [12.416, 5.411, 9.66], [4.657, 2.68, 9.694], [3.124, 0.01, 9.757], [6.2, 5.378, 9.805], [9.246, 3.602, 10.108], [7.805, 0.872, 10.119], [10.849, 6.291, 10.181], [3.11, 3.595, 10.227], [1.57, 0.905, 10.303], [6.205, 3.549, 10.363], [4.721, 0.892, 10.368], [4.649, 6.296, 10.396], [7.745, 6.295, 10.435], [2.555, 3.721, 11.933], [7.922, 0.951, 11.93], [6.51, 3.005, 12.097], [5.325, 0.89, 12.119], [4.099, 6.519, 12.175], [9.261, 3.63, 12.214], [8.189, 6.084, 12.244], [10.792, 6.115, 12.311], [1.312, 1.333, 12.349], [4.885, 5.136, 14.253], [7.085, 6.531, 14.324], [4.844, 2.479, 14.348], [9.507, 7.809, 14.369], [2.528, 3.749, 14.414], [7.189, 3.846, 14.407], [4.853, 7.862, 14.453], [9.556, 5.097, 14.435], [9.438, 2.396, 14.487], [7.182, 1.122, 14.505], [2.598, 1.078, 14.527], [11.886, 6.566, 14.524], [1.353, 1.793, 16.689], [3.702, 5.819, 16.638], [6.003, 1.794, 16.685], [8.35, 5.82, 16.604], [8.349, 0.528, 16.674], [10.695, 4.527, 16.624], [3.72, 0.489, 16.654], [6.007, 4.538, 16.604], [6.028, 7.106, 16.647], [3.697, 3.069, 16.628], [10.659, 7.113, 16.624], [8.311, 3.085, 16.651], [9.454, 1.144, 18.868], [11.786, 5.182, 18.833], [4.794, 1.14, 18.866], [7.129, 5.186, 18.822], [11.832, 7.838, 18.831], [9.512, 3.809, 18.837], [7.178, 7.846, 18.844], [4.856, 3.81, 18.84], [4.906, 6.478, 18.845], [2.582, 2.438, 18.849], [9.552, 6.464, 18.84], [7.234, 2.438, 18.854], [11.794, 6.474, 21.037], [9.473, 2.438, 21.072], [7.128, 6.476, 21.047], [4.804, 2.44, 21.043], [4.857, 7.843, 21.064], [2.524, 3.812, 21.042], [9.509, 7.842, 21.059], [7.194, 3.807, 21.037], [2.569, 1.149, 21.07], [4.907, 5.182, 21.035], [7.242, 1.141, 21.047], [9.57, 5.178, 21.046]]}, "structure_relaxed_in_r2scan": {"lattice_angstrom": [[9.318, 0.0, 0.0], [4.659, 8.069, 0.0], [-4.753, -1.687, 38.298]], "species": ["Si", "Si", "Si", "Ta", "Ta", "Ta", "Si", "Si", "Si", "Si", "Si", "Ta", "Ta", "Ta", "Ta", "Ta", "Si", "Si", "Si", "Si", "Si", "Si", "Si", "Si", "Al", "Al", "Al", "Al", "Al", "Al", "Al", "Al", "Al", "N", "N", "N", "N", "N", "N", "N", "N", "N", "Al", "Al", "Al", "Al", "Al", "Al", "Al", "Al", "Al", "N", "N", "N", "N", "N", "N", "N", "N", "N", "Al", "Al", "Al", "Al", "Al", "Al", "Al", "Al", "Al", "N", "N", "N", "N", "N", "N", "N", "N", "N", "Al", "Al", "Al", "Al", "Al", "Al", "Al", "Al", "Al", "N", "N", "N", "N", "N", "N", "N", "N", "N", "Al", "Al", "Al", "Al", "Al", "Al", "Al", "Al", "Al", "N", "N", "N", "N", "N", "N", "N", "N", "N", "Al", "Al", "Al", "Al", "Al", "Al", "Al", "Al", "Al", "N", "N", "N", "N", "N", "N", "N", "N", "N", "Al", "Al", "Al", "Al", "Al", "Al", "Al", "Al", "Al", "N", "N", "N", "N", "N", "N", "N", "N", "N", "Al", "Al", "Al", "Al", "Al", "Al", "Al", "Al", "Al", "N", "N", "N", "N", "N", "N", "N", "N", "N", "Al", "Al", "Al", "Al", "Al", "Al", "Al", "Al", "Al", "N", "N", "N", "N", "N", "N", "N", "N", "N", "Si", "Si", "Si", "Si", "Si", "Ta", "Si", "Ta", "Ta", "Si", "Si", "Si", "Ta", "Ta", "Ta", "Ta", "Si", "Si", "Si", "Si", "Si", "Ta", "Ta", "Ta", "Ta", "Si", "Si", "Si", "Si", "Si", "Si", "Si", "Si", "Si", "Si", "Si", "Si", "Ta", "Ta", "Ta", "Ta", "Si", "Si", "Si", "Si", "Si", "Si", "Si", "Si", "Ta", "Ta", "Ta", "Ta", "Si", "Si", "Si", "Si"], "cartesian_positions_angstrom": [[10.77, 6.274, -15.123], [8.387, 4.777, -15.106], [1.433, 0.752, -15.093], [10.75, 3.511, -15.095], [8.434, 7.54, -15.092], [13.087, 7.554, -15.103], [3.79, 2.25, -15.042], [6.096, 6.263, -15.012], [8.421, 2.227, -15.011], [3.748, 4.801, -15.008], [6.088, 0.75, -15.016], [6.092, 3.512, -14.905], [9.568, 5.532, -13.079], [2.572, 1.488, -12.982], [4.884, 5.575, -12.852], [7.276, 1.435, -12.854], [0.293, 0.17, -12.873], [7.27, 6.881, -12.806], [9.596, 2.827, -12.827], [4.856, 2.797, -12.634], [11.854, 6.823, -12.906], [2.514, 4.177, -12.702], [4.886, 0.102, -12.685], [7.341, 4.24, -12.498], [10.871, 2.718, -10.326], [7.786, 8.053, -10.324], [12.415, 5.343, -10.312], [10.829, 8.09, -10.311], [13.947, 8.054, -10.319], [7.7, 2.75, -10.256], [6.23, 5.296, -10.257], [9.299, 5.372, -10.298], [4.672, 2.705, -10.194], [1.54, 0.89, -9.749], [4.658, 6.26, -9.727], [7.749, 0.908, -9.726], [10.886, 6.289, -9.703], [3.089, 3.581, -9.632], [4.638, 0.894, -9.632], [9.308, 3.572, -9.664], [7.745, 6.273, -9.659], [6.192, 3.576, -9.516], [1.548, 0.895, -7.808], [4.652, 6.262, -7.785], [7.748, 0.9, -7.785], [10.868, 6.277, -7.79], [7.752, 6.274, -7.768], [9.309, 3.578, -7.771], [3.091, 3.58, -7.747], [4.642, 0.891, -7.747], [6.199, 3.58, -7.676], [-0.01, -0.004, -7.214], [1.539, 2.676, -7.175], [9.316, 5.379, -7.184], [3.099, 5.38, -7.178], [3.086, -0.004, -7.174], [6.207, -0.003, -7.178], [4.635, 2.678, -7.134], [6.199, 5.391, -7.15], [7.768, 2.676, -7.151], [-0.006, -0.003, -5.292], [10.862, 2.682, -5.276], [12.418, 5.38, -5.276], [7.753, 8.067, -5.276], [4.645, 2.683, -5.252], [6.204, 5.386, -5.261], [10.867, 8.065, -5.276], [7.766, 2.682, -5.262], [9.314, 5.378, -5.28], [7.763, 0.889, -4.68], [9.315, 3.587, -4.678], [10.866, 6.274, -4.681], [1.543, 0.891, -4.681], [3.094, 3.587, -4.676], [4.65, 6.28, -4.679], [4.653, 0.888, -4.676], [6.208, 3.585, -4.678], [7.763, 6.275, -4.678], [7.765, 0.897, -2.781], [9.318, 3.586, -2.781], [10.871, 6.276, -2.781], [1.553, 0.897, -2.781], [3.106, 3.586, -2.781], [4.659, 6.276, -2.781], [4.659, 0.897, -2.781], [6.212, 3.586, -2.781], [7.765, 6.276, -2.781], [0.0, 0.0, -2.193], [10.871, 2.69, -2.193], [12.424, 5.38, -2.193], [7.765, 8.069, -2.193], [4.659, 2.69, -2.193], [6.212, 5.38, -2.193], [10.871, 8.069, -2.193], [7.765, 2.69, -2.193], [9.318, 5.38, -2.193], [0.0, 0.0, -0.294], [10.871, 2.69, -0.294], [12.424, 5.38, -0.294], [7.765, 8.069, -0.294], [4.659, 2.69, -0.294], [6.212, 5.38, -0.294], [10.871, 8.069, -0.294], [7.765, 2.69, -0.294], [9.318, 5.38, -0.294], [7.765, 0.897, 0.294], [9.318, 3.586, 0.294], [10.871, 6.276, 0.294], [1.553, 0.897, 0.294], [3.106, 3.586, 0.294], [4.659, 6.276, 0.294], [4.659, 0.897, 0.294], [6.212, 3.586, 0.294], [7.765, 6.276, 0.294], [7.765, 0.897, 2.193], [9.318, 3.586, 2.193], [10.871, 6.276, 2.193], [1.553, 0.897, 2.193], [3.106, 3.586, 2.193], [4.659, 6.276, 2.193], [4.659, 0.897, 2.193], [6.212, 3.586, 2.193], [7.765, 6.276, 2.193], [0.0, 0.0, 2.781], [10.871, 2.69, 2.781], [12.424, 5.38, 2.781], [7.765, 8.069, 2.781], [4.659, 2.69, 2.781], [6.212, 5.38, 2.781], [10.871, 8.069, 2.781], [7.765, 2.69, 2.781], [9.318, 5.38, 2.781], [0.011, -0.008, 4.676], [10.872, 2.687, 4.683], [12.426, 5.375, 4.681], [7.767, 8.065, 4.674], [4.658, 2.688, 4.677], [6.213, 5.377, 4.67], [10.873, 8.063, 4.678], [7.766, 2.687, 4.682], [9.316, 5.378, 4.684], [7.775, 0.886, 5.255], [9.319, 3.585, 5.27], [10.873, 6.27, 5.272], [1.564, 0.889, 5.277], [3.109, 3.582, 5.275], [4.669, 6.267, 5.276], [4.657, 0.893, 5.273], [6.207, 3.591, 5.274], [7.755, 6.276, 5.284], [7.782, 0.876, 7.143], [9.313, 3.588, 7.172], [10.87, 6.268, 7.174], [4.663, 0.889, 7.168], [3.107, 3.582, 7.174], [1.577, 0.884, 7.175], [4.678, 6.256, 7.172], [6.202, 3.587, 7.169], [7.754, 6.274, 7.186], [7.746, 2.67, 7.699], [6.222, 0.004, 7.726], [1.554, 2.677, 7.74], [9.298, 5.39, 7.744], [4.686, 8.045, 7.753], [3.124, 5.379, 7.756], [4.66, 2.679, 7.781], [7.786, 8.058, 7.825], [6.217, 5.366, 7.854], [7.755, 2.659, 9.568], [10.912, 8.043, 9.605], [10.821, 2.683, 9.637], [9.298, 5.394, 9.653], [4.728, 8.035, 9.644], [12.413, 5.409, 9.659], [4.659, 2.674, 9.674], [3.134, -0.006, 9.748], [6.211, 5.364, 9.796], [9.24, 3.594, 10.056], [7.828, 0.858, 10.13], [10.848, 6.288, 10.119], [3.108, 3.588, 10.161], [1.584, 0.888, 10.27], [6.218, 3.532, 10.301], [4.724, 0.885, 10.304], [4.658, 6.272, 10.362], [7.744, 6.289, 10.414], [2.539, 3.735, 11.871], [8.007, 1.041, 11.977], [6.494, 2.981, 12.058], [5.272, 0.945, 12.081], [4.052, 6.397, 12.148], [9.258, 3.621, 12.187], [8.207, 6.074, 12.234], [10.802, 6.064, 12.286], [1.402, 1.369, 12.319], [4.838, 5.154, 14.227], [7.038, 6.609, 14.259], [4.837, 2.535, 14.353], [9.474, 7.838, 14.298], [2.51, 3.806, 14.378], [7.169, 3.889, 14.372], [4.796, 7.915, 14.364], [9.533, 5.124, 14.404], [9.432, 2.421, 14.441], [7.109, 1.164, 14.368], [2.603, 1.139, 14.497], [11.851, 6.616, 14.458], [1.329, 1.827, 16.664], [3.677, 5.86, 16.595], [5.988, 1.845, 16.657], [8.306, 5.874, 16.551], [8.316, 0.573, 16.6], [10.668, 4.571, 16.58], [3.706, 0.539, 16.604], [5.99, 4.587, 16.563], [5.981, 7.171, 16.594], [3.668, 3.111, 16.589], [10.629, 7.156, 16.576], [8.296, 3.118, 16.611], [9.428, 1.188, 18.834], [11.764, 5.225, 18.802], [4.775, 1.18, 18.83], [7.114, 5.226, 18.786], [11.808, 7.878, 18.818], [9.492, 3.849, 18.817], [7.151, 7.895, 18.814], [4.839, 3.848, 18.806], [4.878, 6.52, 18.801], [2.56, 2.48, 18.827], [9.527, 6.504, 18.801], [7.216, 2.473, 18.822], [11.776, 6.523, 21.024], [9.467, 2.48, 21.09], [7.105, 6.525, 21.032], [4.778, 2.486, 21.023], [4.833, 7.873, 21.022], [2.499, 3.859, 21.016], [9.482, 7.89, 21.028], [7.19, 3.844, 21.009], [2.528, 1.181, 21.073], [4.882, 5.206, 21.011], [7.222, 1.172, 21.033], [9.547, 5.207, 21.028]]}}], "notes_on_the_results": {"notes": ["the search could add or remove atoms at the chemical potentials given, as if from a reservoir, and the interface energy includes what that gained; had the two crystals been their only source, with pure elements left over, the same cells would give 2.95 J/m², or less if those elements reacted in turn"]}, "run_times": ["structure search with the learned potential PET-MAD, 3 runs (205 to 243 atoms): 1,131 to 1,426 s each on 16 vCPUs (AMD EPYC).", "r²SCAN relaxation in our DFT code, 3 runs (205 to 243 atoms): 158 to 213 s each on 16 vCPUs (AMD EPYC).", "r²SCAN single point in our DFT code (205 atoms): 875 s on 16 vCPUs (AMD EPYC).", "r²SCAN single point in our DFT code, 2 runs (205 to 243 atoms): 132 to 400 s each on 16 vCPUs (AMD EPYC, Intel Xeon)."]}